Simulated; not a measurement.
{"formula": "In3SbTe2", "space_group": "I4/mmm", "property": "optical response and colour of a metal", "method": {"name": "r²SCAN+rVV10", "program": "dft", "known_error": "In our tests on 21 metals, its reflectance near 633 nm missed the measured one by 4 percentage points in the median, but by 19 to 28 in copper, TiN and AuAl₂, and in an earlier test by 38 in VN."}, "notes": ["The spectrum is that of independent particles, without local fields or spin–orbit coupling. The free electrons' damping isn't calculated, but taken as 0.1 eV. The transitions between bands are smeared by 0.1 eV, and their lifetimes, which would smooth peaks and dips, are left out.", "A reflectance is a flat surface's at normal incidence, and the colour is that of its mirror reflection in daylight. They and ε are means over polarisations. The film is free-standing and has that mean ε, and the sunlight is AM1.5G. The sphere is far smaller than the wavelength, and a value for a range is a mean over photon energy.", "The lowest plasmon is taken as the first energy at which ε₁ rises through zero with an ε₂ under 2, or under 5 if that zero is sharp. The strongest peak of energy loss can lie far higher. Over 8 eV ε₁ often grazes zero, so the plasmon can be many eV wide, and another zero could have counted. Its energy hasn't been tested against measurement."], "caution": "The crystal's structure or ground state is in some doubt; see the notes after the results.", "structure": {"cell": {"a": 4.33, "c": 18.442}, "sites": [["In", "2a", 0, 0, 0], ["In", "4e", 0, 0, 0.3382], ["Sb", "2b", 0, 0, 0.5], ["Te", "4e", 0, 0, 0.1707]], "relaxed_in": "r²SCAN+rVV10", "starting_structure": "a calculated one from the Alexandria database"}, "values": {"unscreened_plasma_energy_of_free_electrons_eV": 5.91, "least_unscreened_plasma_energy_over_polarisations_eV": 5.02, "polarisation_of_plasmon_and_onset": "across c", "lowest_plasmon_eV": 13.97, "interband_onset_eV": null, "reflectance_percent": {"450 nm": 59, "550 nm": 57, "633 nm": 51, "650 nm": 49}, "permittivity_at_633_nm": {"ε1": 11, "ε2": 22}, "interband_ε2": {"0.5 eV": 21, "0.75 eV": 23, "1 eV": 10, "1.25 eV": 8.9, "1.5 eV": 10, "2 eV": 24, "3 eV": 16, "5 eV": 5.9}, "colour_CIELAB": {"L*": 80, "a*": -4, "b*": -3, "C*": 5}, "sunlight_absorbed_by_an_opaque_piece_percent": 41, "daylight_through_a_10_nm_film_percent": 16, "width_of_hyperbolic_range_eV": 0.0, "absorption_of_a_small_sphere_in_water_um2_per_um3": {"400 to 700 nm": 12, "700 to 1350 nm": 8.6}, "mean_interband_ε2_from_800_to_2500_nm": 15}, "ground_state": {"method": "r²SCAN+rVV10", "program": "dft", "energy_above_hull_meV_per_atom": 51, "magnetic_order": "none"}, "notes_on_the_results": {"notes": ["The free electrons' plasma energy is 5.91 eV (6.3 across c and 5.0 along c). The plasmon is given for light polarised across c, where the crystal conducts best. That polarisation's ε₁ first rises through zero at 1.43 eV, but with an ε₂ of 11 that is too damped to count as a plasmon. The lowest zero that is sharp, or has little loss, is the plasmon at 13.97 eV.", "Up to 8 eV, the mean ε₂ of the transitions between bands has local peaks of 26 at 2.2 eV and 5.1 at 6.4 eV. For light polarised across c, the ε₂ of the transitions between bands is already over 1 at 0.3 eV, the lowest energy that is looked at, so no onset is given. A clear window, in which it stays under 1 just above the plasmon, is looked for only where the plasmon lies under 5 eV.", "At 633 nm, depending on the polarisation, it reflects 49% across c and 53% along c, a contrast of 4 points.", "Between 0.5 and 5 eV, a small sphere of it in water absorbs with its most prominent peak at 1.36 eV, where its cross-section for each volume is 14 μm² per μm³ and ε is −3.6 + 9.5i for the polarisation that absorbs most. By 5 eV that cross-section has risen further, to 91. The sphere's plasmon needs ε₁ near −3.5 and a small ε₂.", "From 2.22 eV to 2.37 eV, ε₁ is negative for one polarisation and positive for another. But to count as hyperbolic it has to be larger in size than ε₂ in both, and no such range is 0.05 eV wide. Within that stretch it comes nearest at 2.32 eV, where ε is 1.9 + 27i across c and −2.0 + 26i along c.", "The remaining notes are on the crystal's structure and ground state.", "Another structure of this formula, one from the Materials Project in space group Immm, lies 7 meV per atom below the crystal."]}, "run_times": {"this_property": ["r²SCAN+rVV10 single point with independent-particle optics (6 atoms, 400 k-points, 200-point k-mesh for the optics, 93 bands, k·p interpolation between the k-points): 59 s on 4 vCPUs (AMD EPYC)."]}}